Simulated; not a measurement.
{"formula": "IrPd3Pt12", "space_group": "P4/mmm", "property": "plasma frequency and Fermi velocity", "method": {"name": "r²SCAN", "program": "The DFT code and BoltzTraP2 26.3.1", "known_error": "In our tests on 28 metals, its plasma frequencies missed the measured ones by 13% in the median and were mostly too high, most of all in the magnets Fe and FeSn, at 1.7 and 2.6 times the measured."}, "notes": ["The sums over the Fermi surface are at 300 K, without spin–orbit coupling. The plasma frequency is Drude's, unscreened. All electrons are taken to have one mean free path λ, which isn't calculated. Correlations that make electrons heavier are left out."], "caution": "Some of these results are doubtful; see the notes after them.", "structure": {"cell": {"a": 3.926, "c": 15.697}, "sites": [["Ir", "1a", 0, 0, 0], ["Pd", "1b", 0, 0, 0.5], ["Pd", "2g", 0, 0, 0.2476], ["Pt", "1c", 0.5, 0.5, 0], ["Pt", "1d", 0.5, 0.5, 0.5], ["Pt", "2h", 0.5, 0.5, 0.2501], ["Pt", "4i", 0, 0.5, 0.1231], ["Pt", "4i", 0, 0.5, 0.3745]], "relaxed_in": "r²SCAN", "starting_structure": "a calculated one from the Alexandria database"}, "values": {"plasma_frequency_eV": 4.85, "rms_fermi_velocity_1e5_m_per_s": 2.76, "resistivity_times_mean_free_path_1e-16_ohm_m2": 6.64, "lowest_plasma_frequency_eV": 4.15, "highest_plasma_frequency_eV": 5.16, "resistivity_times_mean_free_path_along_best_axis_1e-16_ohm_m2": 5.92, "resistivity_times_mean_free_path_along_worst_axis_1e-16_ohm_m2": 8.77}, "ground_state": {"method": "r²SCAN", "program": "dft", "energy_above_hull_meV_per_atom": 21, "magnetic_order": "none"}, "notes_on_the_results": {"notes": ["The plasma frequency is 5.16 eV in the ab plane and 4.15 along c, with a root mean square of 4.85. On their own k-mesh, these sums have 1.78 states per eV and atom at the Fermi level.", "The resistivity times λ is 5.92 × 10⁻¹⁶ Ω m² in the ab plane and 8.77 along c, with a harmonic mean of 6.64.", "These figures aren't quite converged: between the two densest k-meshes that were used, the lowest, the middle and the highest plasma frequency differ by 0.12, 0.20 and 0.20 eV, and their root mean square by 4%.", "A check of the slopes at some points suggests that the interpolation makes the plasma frequency about 4% too low."]}, "run_times": {"this_property": ["r²SCAN single point with band energies, 39 runs (16 atoms, 196 k-points): from 8 s (bands at 44 k-points) to 93 s (bands at 556 k-points) on 16 vCPUs, summing to 23 min.", "BoltzTraP2, band interpolation and Boltzmann transport, 5 runs (16 atoms): from 6 s (20 bands, 44 irreducible k-points) to 23 s (21 bands, 1,377 irreducible k-points) on 4 vCPUs (AMD EPYC), summing to 63 s.", "BoltzTraP2, band interpolation and Boltzmann transport, 2 runs (16 atoms, 21 bands): 72 s (3,750 irreducible k-points) and 9.3 min (10,008 irreducible k-points) on 32 vCPUs (Intel Xeon).", "Together these used 12 vCPU-hours."]}}